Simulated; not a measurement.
{"formula": "AlVO3", "space_group": "P1", "property": "effective masses", "method": {"name": "r²SCAN+U without spin–orbit coupling or phonons, as the bare bands' conductivity masses, averaged over each edge's carriers at 300 K", "program": "The DFT code and BoltzTraP2 26.3.1"}, "notes": ["A carrier's mass is the harmonic mean over directions.", "The distance to the next band is the least at one k-point, among the states within 0.1 eV of the edge.", "A density-of-states mass is that of one band with both spins which would hold as many carriers.", "The moments are held in their order, which a real crystal may have lost at 300 K. Another order, even of nearly the same energy, can halve or double a heavy mass.", "Values are capped at 50 mₑ. A heavier mass is only rough, and the interpolation's noise can make it far too light.", "These masses can depend strongly on the U, and with the same U two codes differed by a quarter in one of our tests. Real carriers in such a crystal may hop as small polarons, which are left out.", "Coordinates of k are in the reciprocal axes of the conventional cell.", "The remaining notes are on the crystal's structure and ground state.", "In our tests on oxides, the gap in r²SCAN with a U missed measured ones by 0.5 eV on average, and was about as often too wide as too narrow.", "r²SCAN+U can choose the wrong magnetic order, or give one to a crystal that really has none.", "With a U, an order of the d orbitals can distort a crystal far more than it really does."], "caution": "Some of these results are doubtful; see the notes after them.", "values": {"electron_mass_mₑ": 3.0, "electron_masses_by_direction_mₑ": {"along a": 1.5, "along b": 2.9, "normal to the ab plane": "over 50"}, "electron_density_of_states_mass_mₑ": 2.7, "effective_density_of_conduction_states_at_300_K_per_cm3": 1.1e+20, "conduction_bottom_at": "Γ", "distance_to_the_next_conduction_band_of_its_spin_eV": 0.03, "distance_to_the_conduction_bottom_of_the_other_spin_eV": 0.03, "hole_mass_mₑ": "over 50", "hole_masses_by_direction_mₑ": {"at 2° from b": 34, "at 2° from a": "over 50", "normal to the ab plane": "over 50"}, "hole_density_of_states_mass_mₑ": 14, "effective_density_of_valence_states_at_300_K_per_cm3": 1.3e+21, "valence_top_at": "zone-boundary point k = (0, 0, 0.5)", "distance_to_the_next_valence_band_of_its_spin_eV": 0.36, "distance_to_the_valence_top_of_the_other_spin_eV": 0.16}, "structure": {"cell": {"a": 5.764, "b": 5.775, "c": 12.982, "alpha": 77.66, "beta": 77.26, "gamma": 89.91}, "sites": [["Al", "1a", 0, 0, 0], ["Al", "1a", 0.0004, 0.4834, 0.0004], ["Al", "1a", 0.125, 0.8555, 0.7513], ["Al", "1a", 0.3285, 0.3252, 0.3381], ["Al", "1a", 0.5353, 0.7752, 0.9295], ["Al", "1a", 0.6593, 0.651, 0.6769], ["Al", "1a", 0.7822, 0.5263, 0.4304], ["Al", "1a", 0.8762, 0.1272, 0.2436], ["V", "1a", 0.0029, 0.9886, 0.5037], ["V", "1a", 0.169, 0.6583, 0.1738], ["V", "1a", 0.3291, 0.8266, 0.3367], ["V", "1a", 0.3325, 0.3213, 0.8386], ["V", "1a", 0.4898, 0.9908, 0.5019], ["V", "1a", 0.6558, 0.6595, 0.1731], ["V", "1a", 0.6642, 0.1604, 0.6776], ["V", "1a", 0.8296, 0.3193, 0.8386], ["O", "1a", 0.0761, 0.0609, 0.8403], ["O", "1a", 0.0771, 0.5603, 0.3435], ["O", "1a", 0.0795, 0.5735, 0.844], ["O", "1a", 0.0884, 0.0852, 0.3306], ["O", "1a", 0.2118, 0.2443, 0.9925], ["O", "1a", 0.226, 0.739, 0.0054], ["O", "1a", 0.2496, 0.7727, 0.4927], ["O", "1a", 0.2551, 0.2198, 0.4839], ["O", "1a", 0.4032, 0.4299, 0.1921], ["O", "1a", 0.4112, 0.8781, 0.1801], ["O", "1a", 0.4274, 0.8948, 0.6714], ["O", "1a", 0.4387, 0.4174, 0.686], ["O", "1a", 0.5694, 0.5671, 0.3439], ["O", "1a", 0.5756, 0.0649, 0.8419], ["O", "1a", 0.5817, 0.0918, 0.3311], ["O", "1a", 0.5849, 0.5809, 0.8376], ["O", "1a", 0.7394, 0.7394, 0.5154], ["O", "1a", 0.741, 0.2305, 0.511], ["O", "1a", 0.7685, 0.7398, 0.0057], ["O", "1a", 0.793, 0.2477, 0.9907], ["O", "1a", 0.8714, 0.4094, 0.6844], ["O", "1a", 0.9045, 0.8871, 0.671], ["O", "1a", 0.92, 0.4219, 0.1586], ["O", "1a", 0.9197, 0.9107, 0.1596]], "relaxed_in": "r²SCAN+U (U = 1 eV on V)", "starting_structure": "a calculated one from the Materials Project"}, "ground_state": {"method": "r²SCAN+U", "program": "dft", "energy_above_hull_meV_per_atom": 92, "magnetic_order": "ferrimagnetic", "kind_of_order_is_decided_in_this_method": false}, "notes_on_the_results": {"notes": ["Electrons, whose edge lies at Γ: 1.53 mₑ along a, 2.90 along b and 1200 normal to the ab plane, with a harmonic mean of 3.00. Their density-of-states mass, that of one band with both spins which would hold as many carriers as all their valleys do, is 2.72 mₑ. At the edge's own wavevector, the next band of its spin lies 0.11 eV higher. Among the states within 0.1 eV of the edge, that vertical distance falls to about 0.03 eV. The other spin's edge lies about 0.03 eV higher.", "Holes, whose edge lies at the zone-boundary point k = (0, 0, 0.5): 34.5 mₑ at 2° from b, 230 at 2° from a and 5100 normal to the ab plane, with a harmonic mean of 89. Their density-of-states mass, that of one band with both spins which would hold as many carriers as all their valleys do, is 13.7 mₑ. At the edge's own wavevector, the next band of its spin lies 0.60 eV lower. Among the states within 0.1 eV of the edge, that vertical distance falls to about 0.36 eV. The other spin's edge lies about 0.16 eV lower.", "The gap of these bands, 0.68 eV, is well under HSE06's, 2.16, but HSE06 can overstate the gaps of such compounds, so either may be the nearer.", "The remaining notes are on the crystal's structure and ground state.", "The crystal's structure is within 0.1 Å of space group Cm.", "The crystal's relaxation began in space group Cm with 40 atoms in the primitive cell, and didn't keep that symmetry.", "Another structure of this formula, one from the Materials Project in space group R-3, lies 68 meV per atom below the crystal.", "The magnetic order is undecided, since the lowest states are too close to rank with confidence. Its opposed V moments are equal, as in an antiferromagnet, and it counts as ferrimagnetic only because no symmetry relates their sites.", "The gap depends on the order: in r²SCAN+U and on the same k-points, another state, with a net moment of 0.5 μB per formula unit, has a gap that is 0.06 eV wider."], "on_the_method": {"known_error": "We have no test on magnets or on bands as narrow as its electrons' and holes', whose masses depend strongly on the functional and the U, and whose real carriers often hop as small polarons."}}, "run_times": {"this_property": ["r²SCAN+U single point with band energies, 6 runs (40 atoms, 144 k-points, spin-polarised): from 2.1 min (bands at 1 k-point) to 6.9 min (bands at 320 k-points) on 16 vCPUs (AMD EPYC), summing to 27 min.", "BoltzTraP2, band interpolation and Boltzmann transport (40 atoms, 10 bands, 407 irreducible k-points): 7 s on 4 vCPUs (AMD EPYC).", "Together these used 7.1 vCPU-hours."]}}